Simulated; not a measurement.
{"formula": "BiSbTe3", "space_group": "P2/m", "property": "a dopant's or impurity's charge states, levels and formation energy", "of": {"defect": "I on Te's site", "site": ["Te", "2n", 0.2771, 0.5, 0.3604]}, "series": ["Guests on Te's site in BiSbTe3 (P2/m)", "I on Te's site in different crystals"], "results": {"r²SCAN+rVV10": {"method": {"name": "r²SCAN+rVV10 supercell at one k-point, searched from several starting structures in PBEsol, corrected for its size, and set against HSE06's band edges, with the energies of the states that are stable or nearly so from a larger supercell of 100 atoms at four k-points", "program": "VASP 6.6.1 for the supercells and the alignment of the band edges, and our DFT code for the host's permittivities, gap in HSE06 and competing phases, with our own scripts for the search, the relaxations and the size correction", "known_error": "As it's run here, 16 levels of single donors were 0.12 eV from measured ones on average, or 39% of their mean depth. It gave no value for 4 more, which may be the harder ones. For impurities of all sorts it missed our pass mark in Ge, since it lacked over a fifth of the levels and it often mistook the change from one guest to another: 29 levels were 24% of the gap off on average, and mostly too high. The tests of the method as it's run here weren't blind: the calculation, and our rules for which values count, were refined after results on those cases had been seen, though nothing was fitted to them. With earlier builds and no larger supercell, a blind test missed our pass mark on 20 donors, whose depths were 0.15 eV from measured ones on average (75% of the mean depth). Formation energies were checked only for 8 interstitial 3d metals in Si, and were 0.43 eV (16%) from measured ones on average, and mostly too low.", "formation_energies": "They are VASP's, all lowered by 0.02 eV, which is our DFT code's difference from it on single points at a charge of +1, each with its own elements. That is because VASP's PAW files here are lighter."}, "values": {"host_band_gap_in_HSE06_eV": 0.6, "stable_charges": [1, 0], "further_charges_may_be_stable": true, "transition_levels": [{"charges": "+1/0", "rests_on": "a hydrogen-like model with r²SCAN's band mass", "above_valence_band_eV": 0.6, "below_conduction_band_eV": 0.0, "kind": "shallow donor"}], "formation_energy_with_fermi_level_at_valence_band_top_eV": {"+1": 0.49, "0": 1.09}, "formation_energy_with_fermi_level_in_mid_gap_eV": 0.79, "growth_for_these_energies": {"favours_the_defect": "most", "chemical_potentials_from_elements_at_0_K_eV": {"I": -1.06, "Te": -0.22}, "in_equilibrium_with": ["I₂ gas at 1000 K and 1 bar", "elemental Sb", "solid Sb₂Te₃ from the Materials Project"]}}, "bader_charges": {"method": "Bader's partition of r²SCAN+rVV10's density in our DFT code, on VASP's structures and spins, in units of e. They are usually much smaller than formal charges.", "by_the_cell's_charge": {"+1": {"guest": -0.41, "atom_that_it_replaces": -0.41, "nearest_neighbours": [{"element": "Bi", "count": 2, "mean_charge": 0.83, "in_the_perfect_crystal": 0.77}, {"element": "Sb", "count": 1, "mean_charge": 0.65, "in_the_perfect_crystal": 0.6}, {"element": "Te", "count": 3, "mean_charge": -0.35, "in_the_perfect_crystal": -0.38}]}}}, "second_code": {"method": "Our DFT code repeated the stable states in r²SCAN+rVV10 as single points on VASP's structures and spins, with its own PAW files and its own energies of the elements. It then searched each for a lower electronic state, with the spin free and the atoms held. The structures, the band edges, any change in a larger supercell and any hydrogen-like estimate are taken from the first calculation, so those aren't checked.", "formation_energy_from_the_elements_in_mid_gap": {"VASP_eV": -0.03, "dft_eV": -0.05}, "search_by_charge": {"+1": "It found no state more than 0.05 eV lower."}}}, "HSE06": {"method": {"name": "HSE06 supercell at one k-point, with the atoms relaxed from where r²SCAN+rVV10 left them after a search in PBEsol, and corrected for its size, with r²SCAN+rVV10's changes of energy in a larger supercell of 100 atoms at four k-points", "program": "Our DFT code, after the semilocal runs in VASP 6.6.1, with our own scripts for the search, the relaxations and the size correction", "known_error": "As it's run here, 19 levels of single donors were 0.10 eV from measured ones on average, or 32% of their mean depth. It gave no value for 1 more, which may be the harder ones. For impurities of all sorts it missed our pass mark in Ge, since it lacked over a fifth of the levels and it often mistook the change from one guest to another: 30 levels were 24% of the gap off on average, and mostly too high. The tests of the method as it's run here weren't blind: the calculation, and our rules for which values count, were refined after results on those cases had been seen, though nothing was fitted to them. With an earlier build of VASP, no larger supercell and the atoms held, a blind test missed our pass mark on 20 donors, whose depths were 0.13 eV from measured ones on average (59% of the mean depth)."}, "values": {"host_band_gap_eV": 0.63, "stable_charges": [1, 0], "further_charges_may_be_stable": true, "transition_levels": [{"charges": "+1/0", "rests_on": "a hydrogen-like model with r²SCAN's band mass", "above_valence_band_eV": 0.63, "below_conduction_band_eV": 0.0, "kind": "shallow donor"}]}}, "DD-RSH-CAM": {"method": {"name": "DD-RSH-CAM supercell at one k-point, with the atoms relaxed from where r²SCAN+rVV10 left them after a search in PBEsol, and corrected for its size, with r²SCAN+rVV10's changes of energy in a larger supercell of 100 atoms at four k-points", "program": "Our DFT code, after the semilocal runs in VASP 6.6.1, with our own scripts for the search, the relaxations and the size correction", "known_error": "As it's run here, 20 levels of single donors were 0.15 eV from measured ones on average, or 50% of their mean depth, and mostly too deep. For impurities of all sorts it missed our pass mark in Ge, since it lacked over a fifth of the levels and it often mistook the change from one guest to another: 30 levels were 23% of the gap off on average, and mostly too high. The tests of the method as it's run here weren't blind: the calculation, and our rules for which values count, were refined after results on those cases had been seen, though nothing was fitted to them. With an earlier build of VASP, no larger supercell and the atoms held, a blind test missed our pass mark on 17 donors, whose depths were 0.19 eV from measured ones on average (79% of the mean depth)."}, "values": {"host_band_gap_eV": 0.47, "stable_charges": [1, 0], "further_charges_may_be_stable": true, "transition_levels": [{"charges": "+1/0", "rests_on": "a hydrogen-like model with r²SCAN's band mass", "above_valence_band_eV": 0.47, "below_conduction_band_eV": 0.0, "kind": "shallow donor"}]}}}, "agreement": "The functionals r²SCAN+rVV10, HSE06 and DD-RSH-CAM agree that this defect can turn positive (a donor level), and that it is stable at a charge of +1 and 0. A level counts here however deep it is, and needn't dope the crystal. Further charges may be stable in each. The one level that can be compared is (+1/0): r²SCAN+rVV10, HSE06 and DD-RSH-CAM make it shallow by the same hydrogen-like model, and differ by under 1% of the gap. These results aren't independent: the hybrids start from r²SCAN+rVV10's structures and spins, or from each other's, and try no other charge, and r²SCAN+rVV10 takes HSE06's band edges.", "formation_energy_from_the_elements_in_mid_gap": {"about": "The guest comes from its element at 0 K, and any atom that it replaces returns to its own, so no compound limits their chemical potentials. The Fermi level is in the middle of HSE06's gap, and each method has its own lowest charge there. The elements have r²SCAN's structures and magnetic orders in each method, but for weak moments and moves worth under 0.05 eV, and any change that r²SCAN found in a larger supercell is added in each. Unless it's noted otherwise, the r²SCAN and rev-vdW-DF2 values are VASP's, shifted by our DFT code's difference from it on single points in r²SCAN. The HSE06 value comes from the same code and supercells as its levels, with no dispersion forces. The rev-vdW-DF2 value comes from single points in VASP on r²SCAN's structures and spins, at each charge within 0.5 eV of the lowest in r²SCAN. HSE06's and rev-vdW-DF2's formation energies haven't been checked against measurements.", "r²SCAN+rVV10": {"program": "VASP, shifted towards our DFT code", "charge": 1, "energy_eV": -0.05}, "HSE06": {"program": "our DFT code", "charge": 1, "energy_eV": -0.05, "by_charge_with_fermi_level_at_valence_band_top_eV": {"+1": -0.37}}, "rev-vdW-DF2": {"program": "VASP, shifted towards our DFT code", "charge": 1, "energy_eV": -0.03}, "agreement": {"on_the_sign": "too near zero to tell", "spread_eV": 0.02}}, "explaining_quantities": {"about": "These are for the first supercell, and the charges that came out stable, except those whose energy is only an estimate. Each functional relaxes from the last one's structure, and stops once it's predicted to gain under 8 meV more (16 in r²SCAN, after its first step), so distances may be a few hundredths of an Å off its own minimum, or still the last one's. One k-point can split bonds that should be equal, by as much as 6% for a soft centre in a narrow gap, and so a splitting of that size doesn't show a real distortion. A guest's move off its site may be false too. Orbitals are Kohn–Sham ones at the supercell's one k-point, which misses the band edges, and count from that functional's own valence-band top with no correction for the cell's charge, so they aren't transition levels. The nearest atoms needn't all be bonded.", "host_band_edges_on_r²SCAN+rVV10's_structure_with_the_mean_potentials_aligned": {"r²SCAN+rVV10": {"valence_band_top_eV": 0.0, "conduction_band_bottom_eV": 0.44}, "HSE06": {"valence_band_top_eV": -0.16, "conduction_band_bottom_eV": 0.44}}, "host_static_permittivity_in_r²SCAN_principal_values": [27.1, 157.0, 159.9], "r²SCAN+rVV10": {"moments_and_shares": "within VASP's atomic spheres", "nearest_atoms_of_the_replaced_atom_Å": {"Sb": [3.02], "Bi": [3.05, 3.06]}, "by_charge": {"+1": {"no_atom_moved_in_this_functional": true, "nearest_atoms_Å": {"Bi": [3.22, 3.24], "Sb": [3.25], "Te": [3.88, 3.91, 3.91]}, "guest_off_its_site_Å": 0.02, "largest_move_of_a_host_atom_Å": 0.21, "the_cell's_moment_μB": 0, "highest_filled_orbital": {"eV": -0.23, "percent_on_the_guest": 1}, "lowest_empty_orbital": {"eV": 0.64, "percent_on_the_guest": 1}}}}, "HSE06": {"moments_and_shares": "Hirshfeld's and Voronoi's, in our DFT code", "nearest_atoms_of_the_replaced_atom_Å": {"Sb": [2.99], "Bi": [3.04, 3.06]}, "by_charge": {"+1": {"nearest_atoms_Å": {"Bi": [3.24, 3.26], "Sb": [3.27], "Te": [3.91, 3.92, 3.93]}, "guest_off_its_site_Å": 0.05, "largest_move_of_a_host_atom_Å": 0.23, "the_cell's_moment_μB": 0, "highest_filled_orbital": {"eV": -0.22, "percent_on_the_guest": 1}, "lowest_empty_orbital": {"eV": 0.92, "percent_on_the_guest": 1}}}}, "DD-RSH-CAM": {"moments_and_shares": "Hirshfeld's and Voronoi's, in our DFT code", "nearest_atoms_of_the_replaced_atom_Å": {"Sb": [3.01], "Bi": [3.05, 3.06]}, "by_charge": {"+1": {"nearest_atoms_Å": {"Bi": [3.24, 3.26], "Sb": [3.28], "Te": [3.86, 3.89, 3.89]}, "guest_off_its_site_Å": 0.04, "largest_move_of_a_host_atom_Å": 0.23, "the_cell's_moment_μB": 0, "highest_filled_orbital": {"eV": -0.24, "percent_on_the_guest": 1}, "lowest_empty_orbital": {"eV": 0.74, "percent_on_the_guest": 1}}}}}, "structure": {"host": {"relaxed_in": "r²SCAN+rVV10", "relaxed_by": "our DFT code", "cell": {"a": 7.526, "b": 4.339, "c": 10.692, "beta": 103.61}, "sites": [["Bi", "2m", 0.3967, 0, 0.1951], ["Sb", "2n", 0.1013, 0.5, 0.8084], ["Te", "1a", 0, 0, 0], ["Te", "1e", 0.5, 0.5, 0], ["Te", "2m", 0.2064, 0, 0.646], ["Te", "2n", 0.2771, 0.5, 0.3604]], "starting_structure": "an ordered model of a disordered alloy, made by putting other elements into a structure from the Materials Project or the Crystallography Open Database and relaxing it with the learned potential PET-OMat"}, "defect_in_r²SCAN+rVV10": {"supercell_vectors_Å": [[-7.526, 8.678, 0.004], [5.016, 4.339, 10.388], [2.51, 8.678, -10.393]], "the_16_nearest_atoms_from_the_guest_by_charge_Å": {"+1": [["Bi", 1.35, 2.28, -1.83], ["Bi", 1.34, -2.29, -1.85], ["Sb", -2.65, -0.03, -1.88], ["Te", 2.59, -0.01, 2.89], ["Te", -1.34, 2.18, 2.95], ["Te", -1.34, -2.17, 2.97], ["Te", -3.66, 2.12, -0.09], ["Te", -3.69, -2.2, -0.09], ["Te", -0.02, -4.33, 0.0], ["Te", 0.01, 4.33, 0.0], ["Te", 3.87, 2.15, -0.09], ["Te", 3.89, -2.21, -0.1], ["Te", -1.25, 2.15, -3.77], ["Te", -1.24, -2.19, -3.77], ["Te", 2.53, -0.01, -3.77], ["Bi", 1.29, -2.15, 4.57]]}}}, "notes": {"on all the methods": ["Charges from +1 to −1 were calculated, in a supercell of 50 atoms whose images lie 11.5 Å apart. There, at one mean-value k-point, away from Γ, VASP relaxed 47 defect structures with PBEsol, and then, with r²SCAN+rVV10, the best at each charge that the defect held. A relaxation stops, often at its first step in the second functional, once it is predicted to gain under 4 meV more in the first or 8 meV in the second (16 after its first step), and that gain is counted. One that runs out of steps may have up to 50 meV left. The size correction (after Kumagai and Oba) uses a static permittivity of 27 to 160 by axis. Across a direct gap of only 0.47 eV that permittivity may be too large, and so the correction too small. It may also be unconverged. Of the structures in PBEsol, 12 began from random distortions on the reported site, at a charge of +1. Where PBEsol left other forms near the best there, the lowest few were relaxed in r²SCAN+rVV10 too. That stage found no clearly lower state that is counted. Since the first supercell's size can decide between close structures, one more of them, at a charge of +1, was relaxed in r²SCAN+rVV10 in a larger one too. No clearly lower state came of that. Each of three sites of Te had its own search through the charges. The numbers here are for the site Te4, on which the defect costs least in r²SCAN+rVV10, to within 0.05 eV, at a charge of +1. Of the four sites that Te has, only three were calculated.", "At a charge of −1 the extra electrons spread widely from each of the search's usual starting structures that settled in PBEsol, whose conduction band lies too low. So four distorted starting structures were relaxed again at a k-point where that band lies 0.32 eV higher. None gave a settled structure with those electrons localised in the gap. A DX centre isn't ruled out.", "The levels on the other sites are only for information, and are from r²SCAN+rVV10's energies in the first supercell, counted from HSE06's valence-band top. On Te2 it costs 0.02 eV more in mid-gap, and has (+1/0) shallow, under 0.01 eV from the conduction-band bottom by a hydrogen-like model. On Te1 it costs 0.03 eV more in mid-gap, and has (+1/0) shallow, under 0.01 eV from the conduction-band bottom by a hydrogen-like model.", "Only the nearest neighbours are listed, so longer bonds may be left out.", "An element's sites are numbered in the order in which the structure lists them.", "Every value leaves out spin–orbit coupling, which in r²SCAN+rVV10 narrows the host's gap by 0.35 eV (78%).", "The host was relaxed with its symmetry kept. On a coarser k-mesh that both codes took, VASP's gap with the supercell's PAW files differs from our DFT code's in HSE06 by −0.069 eV (−11.4%), and in DD-RSH-CAM by −0.055 eV (−11.9%). The conduction-band bottom is set by our DFT code's gap, so depths below it from VASP's cells would change by as much against VASP's own.", "DD-RSH-CAM's share of exact exchange comes from the electronic permittivity in r²SCAN, and wasn't made self-consistent. Fitted to the screening in the random-phase approximation on r²SCAN's bands, its inverse range is 1.17 Å⁻¹.", "Spin–orbit coupling closes the host's gap in r²SCAN, or nearly does, and may invert its bands, so that gap's change may understate how far the edges move.", "The search can still miss a lower structure. In 91 settled defects of a random sample, twelve further random starting structures at each charge that they held lowered the least energy at some Fermi level by over 0.1 eV in 11, in r²SCAN's first supercell. The median of those falls was 0.4 eV (17% of the gap), and the largest 1.9 eV. Counting unstable charges too, 27 of 424 states fell by over 0.1 eV. This record's values include no such further random structures.", "To scale any error here, 0.1 eV is 17% of this crystal's gap in HSE06. The tests and other runs of ours that the methods' notes cite mostly used earlier builds of the programs."], "on r²SCAN+rVV10": ["Aligned by the mean electrostatic potential, HSE06's valence-band top lies 0.16 eV below r²SCAN+rVV10's, and its conduction-band bottom 0.01 eV above r²SCAN+rVV10's, whose gap is 0.44 eV with the supercell's settings. Unless it is said below, a deep level stays put while those edges move, so its depth changes by that edge's shift.", "With r²SCAN+rVV10, VASP also relaxed the states that are stable or nearly so in a larger supercell, of 100 atoms whose images lie 15.1 Å apart, and corrected them likewise. That changed their energies by +0.04 eV at +1. In that cell they and the perfect crystal were last relaxed with four k-points in place of one, which by itself changed their energies by up to 0.01 eV. The results include those changes, while the structures are the first cell's. Any other charge takes the change of the nearest one that was repeated. Counting from the valence-band top, the first cell alone gave (+1/0) shallow, under 0.01 eV from the conduction-band bottom by a hydrogen-like model.", "The level (+1/0) is shallow: no deeper state of its electron was found by a search that began in PBEsol, and a hydrogen-like model with a calculated band mass of 0.17 free-electron masses binds it by under 0.01 eV.", "At a charge of +1, it has 2 Bi at 3.23 Å, 1 Sb at 3.25 Å and 3 Te at 3.88 to 3.91 Å, where Te had 1 Sb at 2.99 Å, 2 Bi at 3.06 Å and 3 Te at 3.88 to 3.93 Å.", "These energies put the crystal 2 meV per atom above its competing phases of other formulas, which is within the functional's error, so it is taken as level with them, which narrows the chemical potentials' range or fixes them.", "I₂ is taken as no richer than at 1000 K and 1 bar, and all else is at 0 K.", "The chemical potentials rest on energies at 0 K in r²SCAN+rVV10, by our DFT code, of the elements, the host and any competing phases, each relaxed within its symmetry and searched for lower magnetic states in small cells. Those phases were picked from lists of known and predicted crystals by earlier calculations and learned potentials' estimates, so one may have been missed. Unmeasured cells that seem to be only the host with a little of the guest weren't counted."], "on HSE06": ["Our DFT code then relaxed the perfect cell and two of the defect's structures in HSE06, on the same lattice but without dispersion forces. The perfect cell's atoms moved by up to 0.05 Å, which gained 0.05 eV, and the defect's structures were given the same moves beforehand. The valence-band top and the gap of 0.63 eV are HSE06's by our DFT code for the crystal's own cell, whose atoms were relaxed likewise, but on a k-mesh and with its symmetry kept. That widened the gap by 0.03 eV.", "At each structure's end our DFT code searched for a lower electronic state, with the net spin free. The atoms were held in that search, so it can miss a state that is lower only once they have moved. For the states that count it found none more than 0.03 eV lower.", "With r²SCAN+rVV10, VASP also relaxed the states that are stable or nearly so in a larger supercell, of 100 atoms whose images lie 15.1 Å apart, and corrected them likewise. That changed their energies by +0.04 eV at +1. In that cell they and the perfect crystal were last relaxed with four k-points in place of one, which by itself changed their energies by up to 0.01 eV. HSE06 wasn't run in that cell, and its energies at those charges are given the same changes. Any other charge takes the change of the nearest one that was repeated.", "As the Fermi level rises through the gap, the defect's charge goes from +1 to 0. (+1/0) is shallow: no deeper state of its electron was found, and a hydrogen-like model with a calculated band mass of 0.17 free-electron masses binds it by under 0.01 eV. No negative state was found to be stable in the gap.", "Counting from the valence-band top, the study from r²SCAN+rVV10's energies, in HSE06's gap of 0.60 eV on r²SCAN's structure, has (+1/0) shallow, under 0.01 eV from the conduction-band bottom by a hydrogen-like model.", "At a charge of +1, it has 2 Bi at 3.25 Å, 1 Sb at 3.27 Å and 3 Te at 3.92 Å, where Te had 1 Sb at 2.96 Å, 2 Bi at 3.06 Å and 3 Te at 3.93 to 4.02 Å.", "In HSE06 some of the charge is in a band at a charge of 0, so that state is left out.", "The defect's own relaxation in HSE06 gained 0.02 eV at +1.", "These further numbers aren't settled. A state at a charge of 0 isn't counted, since some of the charge is in a band. If it is counted, then by HSE06's own states, at +1 and 0, (+1/0) lies 0.18 eV inside the conduction band. The energy of so spread an electron depends on the cell. At its one k-point, the perfect crystal's lowest empty level lies 0.26 eV above the conduction-band bottom, and the electron gains up to 0.08 eV by exchange with itself.", "A shallow level's depth isn't the hybrid's own, since the model takes the mass and permittivity that the study in r²SCAN used."], "on DD-RSH-CAM": ["Our DFT code then relaxed the perfect cell and two of the defect's structures in DD-RSH-CAM, on the same lattice but without dispersion forces. The perfect cell's atoms moved by up to 0.02 Å, which gained 0.00 eV, and the defect's structures were given the same moves beforehand. The valence-band top and the gap of 0.47 eV are DD-RSH-CAM's by our DFT code for the crystal's own cell, whose atoms were relaxed likewise, but on a k-mesh and with its symmetry kept. That widened the gap by 0.01 eV. DD-RSH-CAM's share of exact exchange falls from 100% at short range to 3% at long range, which is the inverse of the crystal's electronic permittivity, and is half way between at 0.4 Å.", "At each structure's end our DFT code searched for a lower electronic state, with the net spin free. The atoms were held in that search, so it can miss a state that is lower only once they have moved. For the states that count it found none more than 0.03 eV lower.", "With r²SCAN+rVV10, VASP also relaxed the states that are stable or nearly so in a larger supercell, of 100 atoms whose images lie 15.1 Å apart, and corrected them likewise. That changed their energies by +0.04 eV at +1. In that cell they and the perfect crystal were last relaxed with four k-points in place of one, which by itself changed their energies by up to 0.01 eV. DD-RSH-CAM wasn't run in that cell, and its energies at those charges are given the same changes. Any other charge takes the change of the nearest one that was repeated.", "As the Fermi level rises through the gap, the defect's charge goes from +1 to 0. (+1/0) is shallow: no deeper state of its electron was found, and a hydrogen-like model with a calculated band mass of 0.17 free-electron masses binds it by under 0.01 eV. No negative state was found to be stable in the gap.", "Counting from the valence-band top, the study from r²SCAN+rVV10's energies, in HSE06's gap of 0.6 eV, has (+1/0) shallow, under 0.01 eV from the conduction-band bottom by a hydrogen-like model.", "At a charge of +1, it has 2 Bi at 3.25 Å, 1 Sb at 3.28 Å and 3 Te at 3.86 to 3.89 Å, where Te had 1 Sb at 2.98 Å, 2 Bi at 3.06 Å and 3 Te at 3.89 to 3.96 Å.", "In DD-RSH-CAM some of the charge is in a band at a charge of 0, so that state is left out.", "The defect's own relaxation in DD-RSH-CAM gained 0.01 eV at +1.", "These further numbers aren't settled. A state at a charge of 0 isn't counted, since some of the charge is in a band. If it is counted, then by DD-RSH-CAM's own states, at +1 and 0, (+1/0) lies 0.18 eV inside the conduction band. The energy of so spread an electron depends on the cell. At its one k-point, the perfect crystal's lowest empty level lies 0.25 eV above the conduction-band bottom, and the electron gains up to 0.06 eV by exchange with itself.", "A shallow level's depth isn't the hybrid's own, since the model takes the mass and permittivity that the study in r²SCAN used."]}, "run_times": ["HSE06 single point, with a search for lower states, in our DFT code (50 atoms): 13 s on one H100.", "HSE06 relaxation, with a search for lower states, in our DFT code, 3 runs (50 atoms): 161 to 859 s each on 8 vCPUs (AMD EPYC, Intel Xeon).", "HSE06 band edges of the host in our DFT code (10 atoms): 12 s on 16 vCPUs (AMD EPYC).", "HSE06 relaxation of the host's own cell in our DFT code (10 atoms): 47 s on 8 vCPUs (AMD EPYC).", "HSE06 band edges of the host in our DFT code (10 atoms): 24 s on 8 vCPUs (AMD EPYC).", "DD-RSH-CAM single point, with a search for lower states, in our DFT code (50 atoms): 219 s on 8 vCPUs (AMD EPYC).", "DD-RSH-CAM relaxation, with a search for lower states, in our DFT code, 3 runs (50 atoms): 155 to 466 s each on 8 vCPUs (AMD EPYC).", "DD-RSH-CAM band edges of the host in our DFT code (10 atoms): 14 s on 16 vCPUs (AMD EPYC).", "DD-RSH-CAM relaxation of the host's own cell in our DFT code (10 atoms): 58 s on 8 vCPUs (AMD EPYC).", "DD-RSH-CAM band edges of the host in our DFT code (10 atoms): 74 s on 8 vCPUs (Intel Xeon).", "HSE06 single point of a reference in our DFT code, 2 runs (3 to 4 atoms): 17 to 22 s each on 8 vCPUs (AMD EPYC).", "r²SCAN+rVV10 single point, with a search for lower states, in our DFT code, 2 runs (50 atoms): 52 to 57 s each on 8 vCPUs (AMD EPYC).", "r²SCAN+rVV10 single point of a reference in our DFT code, 2 runs (3 to 4 atoms): 7 to 12 s each on 8 vCPUs (AMD EPYC, Intel Xeon)."]}